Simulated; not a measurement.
{"formula": "P2S7", "space_group": "P2_1/c", "property": "band gap", "method": {"name": "HSE06, without phonons or spin–orbit coupling, but for the values that name the coupling", "program": "dft", "known_error": "In our tests on 150 semiconductors to which it gave 1 to 4 eV, HSE06 missed the measured gap by 0.3 eV on average, and was up to about 1 eV too narrow in ionic ones."}, "notes": ["HSE06's band edges were sought on its k-mesh, at points where the ground state's bands lie at or near their edges, and where its own levels pointed to a narrower gap. So a place that symmetry doesn't fix is usually taken from those bands, and is only rough.", "Coordinates of k are in the reciprocal axes of the conventional cell."], "values": {"band_gap_eV": 2.96, "gap_type": "indirect", "valence_top_at": "near k = (0.04, 0.06, 0.28)", "conduction_bottom_at": "zone-boundary point k = (0, 0.5, 0)", "least_direct_gap_eV": 3.0, "least_direct_gap_at": "Γ", "band_gap_with_spin_orbit_eV": 2.95}, "structure": {"cell": {"a": 6.506, "b": 10.755, "c": 12.64, "beta": 93.64}, "sites": [["P", "4e", 0.02, 0.1824, 0.1005], ["P", "4e", 0.3432, 0.7059, 0.8197], ["S", "4e", 0.0325, 0.6461, 0.8224], ["S", "4e", 0.0766, 0.2204, 0.9414], ["S", "4e", 0.1533, 0.6571, 0.1058], ["S", "4e", 0.2336, 0.0708, 0.1548], ["S", "4e", 0.2875, 0.6205, 0.3942], ["S", "4e", 0.404, 0.7404, 0.6605], ["S", "4e", 0.4476, 0.0969, 0.6187]], "relaxed_in": "r²SCAN+rVV10", "starting_structure": "a calculated one from the Materials Project"}, "ground_state": {"method": "r²SCAN+rVV10", "program": "dft", "energy_above_hull_meV_per_atom": 0, "band_gap_eV": 2.26, "magnetic_order": "none"}, "notes_on_the_results": {"notes": ["At their nearest, the two edges' k-points lie 0.30 Å⁻¹ apart.", "The gap with spin–orbit coupling is HSE06's, less the 0.01 eV that the coupling takes from the gap in r²SCAN on this structure."]}, "run_times": {"this_property": ["HSE06 single point with band energies (36 atoms, 8 k-points, bands at 2 k-points): 34 s on 32 vCPUs (AMD EPYC).", "r²SCAN single point (36 atoms, 12 k-points): 14 s on 4 vCPUs (AMD EPYC).", "r²SCAN single point (36 atoms, 54 k-points): 11 s on 16 vCPUs (AMD EPYC).", "r²SCAN single point with band energies, 3 runs (36 atoms, 12 k-points): from 10 s (bands at 9 k-points) to 25 s (bands at 61 k-points) on 16 vCPUs (AMD EPYC), summing to 51 s.", "r²SCAN+SOC single point with band energies (36 atoms, 12 k-points, with a search for the band edges over many further k-points): 28 s on 16 vCPUs (AMD EPYC).", "Together these used 43 vCPU-minutes.", "Of these, the runs added for a study of the band edges with spin–orbit coupling (methods run: r²SCAN, r²SCAN+SOC) used 25 vCPU-minutes.", "A calculation may also rest on runs that weren't added for it."]}}